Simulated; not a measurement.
{"property": "binding of a point defect to a dislocation", "host": "InP", "host_structure": "zinc-blende", "dislocation": "perfect screw dislocation", "burgers_vector": "1/2⟨110⟩, 4.18 Å long", "line": "⟨110⟩", "form": "glide set, reconstructed with a double period, which in r²SCAN lies 0.01 eV/Å above the lowest form found", "defect": "interstitial F", "series": ["Interstitials at the perfect screw dislocation (glide set) in InP, by defect", "Interstitial F at the dislocations of InP, by dislocation"], "definition": "The defect's energy in the perfect crystal less that at its best place found at the core, each over the same cell without it, so that a positive value means attraction. The defect is defined by the atoms added and removed, and may take any shape. The main value has the Fermi level at the middle of each method's own gap, and on each side the charge that HSE06 makes stable there, among those found. The cores' own bands keep their filling.", "cell": "A periodic cell of 576 atoms, 16.7 Å long along the line, has two straight dislocations of opposite sign. Each lies 20 Å from the nearest other, and the cell was strained to cancel its mean stress, except along the line. They were begun undissociated, and the cell is too small for widely split partials. One dislocation takes the defect.", "method": "Plane-wave PAW DFT in our DFT code, at 0 K, with no vibrations or spin–orbit coupling. Every run has a cutoff of 330 eV (the middle of its fade, and below the program's default for many elements) and Gaussian smearing of 0.01 eV. r²SCAN relaxed the structures, at its own lattice. The values in HSE06 and a dielectric-dependent r²SCAN hybrid (10.3% exact exchange, which is 1/ε∞ in r²SCAN) are single points on those. Each supercell's energy follows our DFT code's search for lower electronic states, magnetic ones included. The reference is a perfect supercell of 576 atoms with the same length along the line. Forces are under 0.02 eV/Å, at the k-point (¼, ¼, ¼). Charged cells have Kumagai and Oba's correction, with r²SCAN's static permittivity (a mean of 12.7), and the two cells are aligned by the potential at the atoms farthest from the cores. A charge counts only where our own test finds its carriers bound to the defect, and not spread through the cell or along a core. A carrier that only a hybrid's own relaxation would trap is missed.", "search": "At the core the learned potential PET-MAD made 96 relaxations, from unlike hollows and other places and from random leaps. At each charge of the main search another learned potential relaxed 76 starts. DFT relaxed 13 structures: the lowest of those, and at other charges its own lowest and some with a bond opened. The perfect crystal was searched likewise, with 6 in DFT.", "known_errors": "This kind of calculation missed its small check against measurements. In Si, r²SCAN binds neutral O 44% and neutral B 90% more strongly than measured, and neutral Au 53% more weakly, though measurements average over sites. A weaker check of sites, mostly against images of nitride alloys, passed with 9 of 10: in eight cases in GaN, AlN and diamond (four from one experiment) r²SCAN puts the solute on the observed side of the core, as its size alone would, and in GaN it picks the dislocation that gathers more Al, but not the one that gathers more Mg. Binding energies in other hosts, and the charge levels, are unchecked. In 15 repeats, a cell with 1.8 times the atoms changed r²SCAN's binding by 0.025 eV (3%) on average, and by up to 0.08 eV (20%) for a charged dopant in GaAs. In 5, a longer line changed it by 0.016 eV (1%) on average. In 29 random cases, two searches from different seeds, one twice as wide and neither with exchanges of atoms, gave main values within 0.05 eV in 25. For a vacancy and an interstitial in SiC they differed by 0.6 and 0.7 eV (19 and 66%). In 6 cases the energy at some charge differed by over 0.1 eV, so the other charges and the levels are less sure. On 67 bindings in 14 semiconductors, r²SCAN in VASP differed by 0.024 eV (2%) on average, and at most by 0.18 eV (43%), for Cu in InP. That leaves out five in which VASP ended in another spin state, and those in which it gave no value. In 58 tests of r²SCAN, PBEsol and RPBE on small cells, these settings gave forces within 0.5% of those at 600 eV with the default cores.", "charge": {"at_the_core": 1, "in_the_perfect_crystal": -1}, "binding_energy_eV": {"r²SCAN": 1.74, "HSE06": 2.11, "dielectric-dependent r²SCAN hybrid": 1.88}, "agreement": "All find attraction. They span 0.37 eV, or 19% of their mean size.", "by_charge": {"+3": {"r²SCAN at the core": "leaves holes in a band", "r²SCAN in the perfect crystal": "not calculated"}, "+1": {"r²SCAN at the core": "2 In at 2.19 Å, 0.0 μB", "r²SCAN in the perfect crystal": "1 P at 1.68 Å, 0.0 μB", "binding_eV": {"r²SCAN": 2.77, "HSE06": 2.7}}, "0": {"r²SCAN at the core": "2 In at 2.15–2.19 Å, 1.0 μB, and metastable, as freeing carriers to a band gains 0.20 eV", "r²SCAN in the perfect crystal": "leaves holes in a band"}, "−1": {"r²SCAN at the core": "2 In at 2.15–2.60 Å, 0.0 μB, and metastable, as freeing carriers to a band gains 0.38 eV", "r²SCAN in the perfect crystal": "4 In at 2.41 Å, 0.0 μB"}, "−2": {"r²SCAN at the core": "leaves electrons in a band", "r²SCAN in the perfect crystal": "not calculated"}, "−3": {"r²SCAN at the core": "changes the other dislocation's bonds, probably by passing carriers to it", "r²SCAN in the perfect crystal": "not calculated"}}, "charge_levels": {"about": "Transitions between the charges that count, in eV above the perfect crystal's valence edge, so with no shallow, hydrogen-like ones. HSE06 has only the charges that r²SCAN makes stable, or nearly so, in or near its gap, at the core or in the crystal. The core's are given only within the window in which the clean core stays neutral, as judged by the clean array's bands and by opening a bond to trap two carriers.", "r²SCAN": {"crystal's_gap": 1.03, "in_the_perfect_crystal": "none found", "window": [0.25, 0.93], "at_the_core": "none found", "binding_eV_with_the_Fermi_level_at_the_window's_ends": [2.27, 0.91]}, "HSE06": {"crystal's_gap": 1.36, "in_the_perfect_crystal": {"+1/−1": 0.38}, "window": [0.55, 1.25], "at_the_core": "none found", "binding_eV_with_the_Fermi_level_at_the_window's_ends": [2.37, 0.97]}}, "by_place": {"about": "r²SCAN's binding at each unlike place that it relaxed, with the charge −1 there and in the perfect crystal. It leaves out 1 where the defect didn't hold that charge or the other dislocation changed, which may be lower.", "columns": ["x from the core's middle (Å)", "y", "the clean site's volume (% over the crystal's)", "nearest atoms", "binding (eV)"], "rows": [[0.4, -0.8, 4.7, "2 In at 2.15–2.60 Å", 0.33], [-0.9, 0.5, 3.5, "2 In at 2.12–2.18 Å", 0.3]]}, "structures_in_r²SCAN": {"about": "Of the main states. Atoms are given in Å from the guest, with z along the line, and at the core y normal to {111}. The crystal's nearest neighbours are 2.56 Å apart. An interstitial's clean site is the six nearest atoms of the clean cell. A Löwdin charge depends on its basis, and suits only a comparison of the two places.", "clean_core": {"period_ang": 8.35, "in_8.35_ang_of_line": {"rings_of_3_4_5_or_7_atoms": {"5": 4, "7": 8}, "atoms_without_their_four_usual_neighbours": {"In bonded to 1 In and 3 P": 2, "P bonded to 3 In and 1 P": 2}}, "shortest_and_longest_bonds_ang": {"In–P": [2.52, 2.69], "P–P": [2.26, 2.26], "In–In": [2.95, 2.95]}, "least_and_greatest_bond_angle_deg": [90, 128]}, "at_the_core": {"ang_from_the_core's_middle": 0.9, "clean_site's_Voronoi_volume_percent_over_the_crystal's": 2.2, "electron's_potential_energy_at_the_clean_site_over_the_far_atoms'_eV": -0.06, "nearest_atoms": "2 In at 2.19 Å", "host_atoms_that_moved_over_0.3_bonds": 0, "Lowdin_charge_e": -0.52, "moment_added_to_the_cell_muB": 0.0, "charge_correction_eV": 0.06, "atoms": ["F 0.00 0.00 0.00", "In -0.71 0.43 -2.02", "In -0.66 0.51 2.03", "P 1.16 -0.84 -3.14", "P 1.16 -0.84 3.14", "P -0.47 2.97 1.73", "P -2.95 -0.63 -1.73", "P -0.47 2.91 -2.44", "P -2.89 -0.60 2.43", "In 3.34 0.16 -1.87", "In 1.00 -3.23 1.87", "In -4.12 0.30 0.32", "In -1.74 3.76 -0.33", "In 1.99 3.58 1.16", "In -2.65 -3.15 -1.13", "P 3.19 2.64 -1.05", "In 3.45 0.21 2.57", "P -1.37 -3.96 1.07", "In 1.00 -3.35 -2.57", "P 4.42 -0.68 0.32", "P 2.16 -3.96 -0.32"]}, "in_the_perfect_crystal": {"nearest_atoms": "4 In at 2.41 Å", "host_atoms_that_moved_over_0.3_bonds": 0, "Lowdin_charge_e": -0.54, "moment_added_to_the_cell_muB": 0.0, "charge_correction_eV": 0.06, "atoms": ["F 0.00 0.00 0.00", "In 0.00 2.41 0.00", "In -2.27 -0.80 0.00", "In 1.14 -0.80 -1.97", "In 1.14 -0.81 1.97", "P 1.24 1.75 2.15", "P -1.24 -1.75 -2.15", "P 1.24 1.75 -2.15", "P -1.24 -1.75 2.15", "P 2.48 -1.75 0.00", "P -2.48 1.75 0.00"]}}, "run_times": ["r²SCAN relaxation of the host alone in the dipole's cell, with a search for lower electronic states, in our DFT code (576 atoms): 54 s on one H200.", "a search of a defect's sites and shapes, with the learned potential PET-MAD, 2 runs (576 atoms): 221 to 287 s each on 16 vCPUs (Intel Xeon).", "r²SCAN relaxation of the defect in the dipole's cell, with a search for lower electronic states, in our DFT code, 13 runs (577 atoms): 52 to 359 s each on one H100.", "relaxations with a learned potential, and not DFT, 11 runs (577 atoms): 7 to 22 s each on one shared H100.", "HSE06 single point of the defect in the dipole's cell, with a search for lower electronic states, in our DFT code, 3 runs (577 atoms): 128 to 140 s each on one H100.", "HSE06 single point of the host alone in the dipole's cell, with a search for lower electronic states, in our DFT code (576 atoms): 109 s on one H200.", "r²SCAN relaxation of carriers that the clean core traps, in the dipole's cell, with a search for lower electronic states, in our DFT code, 3 runs (576 atoms): 59 to 450 s each on one H200.", "r²SCAN relaxation of carriers that the clean core traps, in the dipole's cell, with a search for lower electronic states, in our DFT code (576 atoms): 65 s on one H100.", "HSE06 single point of carriers that the clean core traps, in the dipole's cell, with a search for lower electronic states, in our DFT code, 2 runs (576 atoms): 107 to 114 s each on one H200.", "dielectric-dependent r²SCAN hybrid single point of the defect in the dipole's cell, with a search for lower electronic states, in our DFT code (577 atoms): 163 s on one H100.", "dielectric-dependent r²SCAN hybrid single point of the host alone in the dipole's cell, with a search for lower electronic states, in our DFT code (576 atoms): 151 s on one H100.", "r²SCAN relaxation of the host alone in the perfect supercell, with a search for lower electronic states, in our DFT code (576 atoms): 46 s on one H100.", "r²SCAN relaxation of the defect in the perfect supercell, with a search for lower electronic states, in our DFT code, 6 runs (577 atoms): 50 to 100 s each on one H100.", "HSE06 single point of the defect in the perfect supercell, with a search for lower electronic states, in our DFT code, 2 runs (577 atoms): 124 to 135 s each on one H100.", "HSE06 single point of the host alone in the perfect supercell, with a search for lower electronic states, in our DFT code (576 atoms): 111 s on one H200.", "dielectric-dependent r²SCAN hybrid single point of the defect in the perfect supercell, with a search for lower electronic states, in our DFT code (577 atoms): 168 s on one H100.", "dielectric-dependent r²SCAN hybrid single point of the host alone in the perfect supercell, with a search for lower electronic states, in our DFT code (576 atoms): 148 s on one H200."]}